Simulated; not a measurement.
{"material": "amorphous Ta₇₇Al₂₃ oxide", "nominal_atomic_percent": {"Al": 7.03, "O": 69.42, "Ta": 23.55}, "how_its_cells_were_made": "The learned potential PET-MAD-S 1.6 cooled 6 melts of about 98 atoms (starting temperature 4100 to 4400 K) at 91 to 97 K/ps, with its pressure corrected to DFT's, to 45% of their starting temperature, and then to 300 K in a few ps. VASP, in r²SCAN+rVV10 without spin, then relaxed each glass's atoms and volume at 0 K. Springs kept the hot anions from pairing. So fast a quench leaves more disorder than a real glass has, and the composition may really crystallise or unmix.", "cell": "Number 1 of 6. One cell's values scatter about the glass's.", "atoms_in_the_cell": {"Al": 7, "O": 68, "Ta": 23}, "structure": {"method": "A learned potential's quench, last relaxed in r²SCAN+rVV10 by our DFT code.", "cubic_cell_side_angstrom": 10.818, "positions_angstrom": {"Al": [[2.19, 8.37, 2.73], [5.15, 7.58, 2.76], [7.8, 2.66, 1.12], [4.01, 7.06, 5.23], [3.61, 5.25, 10.21], [6.17, 9.42, 5.49], [7.33, 5.31, 3.06]], "O": [[9.97, 2.42, 3.73], [3.57, 3.75, 9.32], [2.53, 5.93, 5.07], [6.26, 7.33, 9.21], [3.19, 2.05, 5.05], [8.02, 4.37, 4.31], [3.74, 6.56, 9.05], [3.1, 4.49, 2.72], [5.1, 5.06, 0.32], [8.14, 3.86, 10.37], [4.34, 1.3, 8.67], [5.49, 8.02, 4.77], [3.55, 7.54, 3.44], [1.79, 8.26, 1.01], [4.74, 5.68, 6.22], [1.72, 1.68, 2.38], [5.68, 9.75, 9.44], [4.87, 0.68, 3.45], [7.33, 6.61, 0.68], [2.18, 5.59, 0.25], [0.95, 3.59, 4.99], [0.98, 8.47, 4.06], [3.0, 9.01, 9.17], [10.52, 2.46, 6.79], [9.47, 5.08, 6.51], [9.23, 7.83, 7.44], [1.23, 0.55, 5.49], [9.53, 8.36, 4.88], [2.82, 0.66, 0.02], [10.4, 5.18, 0.66], [0.87, 9.17, 6.92], [7.34, 1.63, 2.5], [0.48, 7.31, 9.47], [9.6, 2.58, 1.23], [5.66, 5.9, 2.97], [8.25, 10.11, 1.55], [5.39, 2.9, 6.56], [5.19, 0.1, 6.13], [6.75, 9.23, 7.17], [10.49, 4.51, 8.85], [2.76, 3.64, 6.98], [6.53, 8.63, 2.37], [10.46, 5.44, 4.21], [10.47, 10.63, 3.47], [7.11, 1.3, 8.04], [7.54, 1.25, 10.81], [5.98, 4.66, 8.64], [8.45, 8.77, 10.4], [1.2, 2.87, 10.49], [1.73, 1.41, 8.09], [7.07, 10.36, 4.33], [9.65, 1.7, 9.29], [9.49, 10.78, 6.24], [5.18, 10.65, 1.21], [4.6, 7.8, 0.85], [2.76, 10.04, 2.62], [4.35, 2.51, 1.35], [8.22, 2.45, 6.12], [10.52, 0.26, 0.67], [3.33, 8.03, 6.56], [1.06, 6.43, 7.21], [1.14, 6.47, 2.64], [10.07, 7.87, 1.69], [8.36, 6.76, 3.03], [8.43, 6.29, 9.1], [8.72, 10.27, 8.64], [5.36, 3.3, 3.81], [6.97, 4.09, 1.78]], "Ta": [[1.57, 2.25, 6.29], [7.86, 8.37, 8.54], [4.52, 4.32, 7.38], [0.04, 9.87, 5.24], [10.29, 3.61, 10.47], [8.91, 0.07, 10.52], [3.55, 0.63, 1.8], [2.68, 2.01, 9.55], [8.13, 8.09, 1.45], [7.01, 5.35, 10.04], [10.14, 6.1, 7.85], [2.01, 8.03, 7.81], [0.81, 6.81, 0.44], [4.88, 4.11, 2.12], [9.45, 3.58, 5.15], [5.66, 0.22, 8.03], [6.62, 10.77, 2.56], [9.01, 1.3, 7.47], [10.24, 7.2, 3.59], [4.95, 1.88, 4.96], [1.67, 5.01, 3.86], [10.76, 1.28, 2.37], [4.58, 8.16, 9.89]]}}, "density": {"method": "The volume that VASP's r²SCAN+rVV10 gave after the learned potential's quench.", "known_error": "It was 4% from the measured density (root mean square) in 45 oxide glasses and dense films.", "g_per_cm3": 7.13}, "thermal_conductivity": {"method": "Calculated by the harmonic theory of Allen and Feldman, in r²SCAN+rVV10 without spin, by our plane-wave PAW DFT code. That relaxed the cell's atoms again at its volume, to 0.003 eV/Å, and found its force constants by perturbation theory, at 500 eV and Γ. They were interpolated to 4×4×4 wavevectors, with the long-ranged forces of the Born charges. A mode's diffusivity sums its couplings to the others by the heat flux, and we gave that sum's delta function a Gaussian's standard deviation of 1.2 meV, which is four spacings of the lower half of the modes. The modes have Bose–Einstein statistics, and the structure is frozen at every temperature. Anharmonicity, the long free paths of sound waves, any electrons' heat and a film's interfaces are left out.", "known_error": "It usually reads low, and it failed its check on films. For about 55 bulk oxide glasses at room temperature, it gave a median 0.8 of the measured value, and 0.65 to 1.1 for eight in ten. About a quarter of those were measured as diffusivities, which we multiplied by our own heat capacities. For 19 oxide and nitride films the median was 0.8 too, but that range was 0.5 to 1.6, and it predicted the changes between one laboratory's films no better than assuming none. In–Zn and In–Ga–Zn oxides read 0.45 to 0.75, and no oxide of Hf or Zr could be checked. Other temperatures are nearly unchecked, and the cold values can be much lower still, as Si₃N₄'s was at 100 K.", "cautions": ["Some of these results are doubtful; see the notes after them."], "at_300_k_w_per_m_k": 0.754, "along_x_y_and_z_at_300_k_w_per_m_k": [0.688, 0.787, 0.787], "by_temperature_w_per_m_k": {"100 K": 0.378, "150 K": 0.517, "200 K": 0.619, "250 K": 0.696, "300 K": 0.754, "400 K": 0.831, "500 K": 0.877, "600 K": 0.906}, "notes_on_the_results": {"cautions": ["In this cell, some interpolated modes away from Γ are imaginary, and are left out."]}}, "dielectric_response": {"method": "Perturbation theory in r²SCAN+rVV10 by our DFT code, on a shifted 2×2×2 mesh, with the ions' part from the harmonic modes at Γ. One soft mode can dominate that part in a cell.", "known_error": "These weren't themselves checked against measurements. In 356 oxide cells both constants were a median 2% above those of a method in VASP, whose static constant erred by about 25% against measured oxides. That one was 1.6 to 1.8 times too high for five of nine films with much La or Zr, and only 0.4 to 0.6 of the four highest measured constants, those of Nb₂O₅, SrTa₂O₆, LaLuO₃ and a bismuth borate.", "electronic_dielectric_constant": 4.12, "static_dielectric_constant": 17.9, "mean_born_charges_e": {"Al": 3.25, "O": -2.36, "Ta": 5.99}}, "run_times": ["r²SCAN+rVV10 relaxation, perturbation theory with a field and Allen–Feldman sums in our DFT code (98 atoms): 591 s on 16 vCPUs (AMD EPYC)."]}